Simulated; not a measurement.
{"formula": "BaTa2O6", "space_group": "C2/m", "property": "band gap under pressure", "method": {"name": "r²SCAN, from cells of slightly less and more volume with the shape and atoms relaxed, at 0 K", "program": "dft", "known_error": "In our tests of r²SCAN on nine mostly stiff crystals without moments, the gap's dE/d ln V was on average 1.0 eV from the measured one and its dE/dP 7 meV per GPa, though a soft crystal's error per GPa can be many times that."}, "notes": ["The slopes leave out spin–orbit coupling, which can change them.", "The remaining notes are on the crystal's structure and ground state.", "In a wide-gap oxide of Ti, V, Nb, Ta, Mo or W, the gap in r²SCAN is typically 0 to 15% below the measured edge of absorption, by our tests."], "caution": "Some of these results are doubtful; see the notes after them.", "values": {"gap_slope_with_pressure_meV_per_GPa": -7.7, "gap_slope_with_log_volume_eV": 0.68, "least_direct_gap_slope_with_log_volume_eV": -0.13, "hydrostatic_bulk_modulus_GPa": 88.3}, "structure": {"cell": {"a": 9.926, "b": 3.901, "c": 7.873, "beta": 112.29}, "sites": [["Ba", "2a", 0, 0, 0], ["Ta", "4i", 0.1729, 0, 0.6098], ["O", "4i", 0.0061, 0, 0.6636], ["O", "4i", 0.3028, 0, 0.4394], ["O", "4i", 0.3097, 0, 0.8426]], "relaxed_in": "r²SCAN", "starting_structure": "a calculated one from the Alexandria database"}, "ground_state": {"method": "r²SCAN", "program": "dft", "energy_above_hull_meV_per_atom": 66, "band_gap_eV": 4.51, "band_gap_with_spin_orbit_eV": 4.49, "magnetic_order": "none"}, "notes_on_the_results": {"notes": ["With 2% less and more volume (steps of 0.02 in ln V), and the shape and atoms relaxed, the pressure changes by +1.83 and −1.70 GPa, which is a bulk modulus of 88.3 GPa. Each 1% of volume changes a by 0.50%, b by 0.18% and c by 0.48%, and the angles too.", "The r²SCAN gap changes by −17 meV when squeezed and by +10 meV when stretched, so dE/d ln V is 0.68 eV and dE/dP is −7.7 meV per GPa. The two sides differ, so that slope is rough.", "The least direct gap changes by −1 meV when squeezed and by −6 meV when stretched, so its dE/d ln V is −0.13 eV and its dE/dP is 1.5 meV per GPa. The two sides differ, so that slope is rough.", "A slope of under 1 eV in the volume is within the method's error, so even its sign is unsure.", "The remaining notes are on the crystal's structure and ground state.", "The crystal lies 66 meV per atom above another structure of this formula, one built by analogy with a form of BaNb₂O₆, in space group Pbam."]}, "run_times": {"this_property": ["r²SCAN relaxation in a fixed cell, 7 runs (9 atoms, 288 k-points): from 8 s (4 steps) to 20 s (5 steps) on 16 vCPUs, summing to 79 s.", "r²SCAN single point with band energies, 3 runs (9 atoms, 72 k-points): from 11 s (bands at 51 k-points) to 12 s (bands at 65 k-points) on 4 vCPUs (Intel Xeon), summing to 35 s.", "Together these used 23 vCPU-minutes."]}}